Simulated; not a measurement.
{"formula": "Mg2RuGa3", "space_group": "P6_3/mmc", "property": "orbital make-up of the electronic states", "method": {"name": "r²SCAN, with Löwdin's projections of the states", "program": "our DFT code", "known_error": "In our tests on 61 crystals, our DFT code and VASP agreed within 0.05 eV on a centre and 1 point on a share nine times in ten, but another choice of orbitals often changes a share by 10 to 60% of itself, and typically moves a centre by 0.1 eV, or by 0.3 for an early metal's d and 0.7 for a metal's p."}, "notes": ["Our DFT code projects the states on free atoms' orbitals, made orthogonal by Löwdin's method, and our own script averages over energy, so counts and shares are approximate.", "A shell's centre is the mean energy of the middle 80% of its filled states, over all its element's atoms, and its marks are the means around their 10% and 90% points. Its count includes its share of the bonds, so a formally empty shell has one too.", "Energies are from the Fermi level, and states are counted down to −12 eV, or −17 for Ga 4s and Ga 4p. A shell may have gaps between its marks, so its centre is a mean and needn't be a level. Weight in a distant band can pull a mark far out, and the centre too.", "Densities of states are of both spins, and are converged to about 5%, except beside narrow peaks and in dips. Those at the Fermi level are averaged over about 0.1 eV, so beside a steep edge they take in its tail.", "The rest of the states lies in shells that aren't named, such as most elements' outer s, or in no orbital, as between the atoms. Most metals' empty p shells aren't projected on, so their neighbours' counts and shares take in part of that weight."], "caution": "The crystal's structure or ground state is in some doubt; see the notes after the results.", "values": {"filled_shells": {"Ru 4d": {"electrons_per_atom": 7.7, "centre_eV": -2.18, "lower_mark_eV": -4.4, "upper_mark_eV": -1.0}, "Ga 4s": {"electrons_per_atom": 1.1, "centre_eV": -6.91, "lower_mark_eV": -10.3, "upper_mark_eV": -2.1}, "Ga 4p": {"electrons_per_atom": 2.6, "centre_eV": -3.85, "lower_mark_eV": -8.4, "upper_mark_eV": -0.8}}, "states_at_the_fermi_level_per_eV_per_atom": 0.49, "mean_states_per_eV_per_atom_in_ranges_from_the_fermi_level": {"−1.5 to 0 eV": 0.44, "−0.3 to 0 eV": 0.43, "0 to 0.3 eV": 0.52, "0 to 1.5 eV": 0.3}, "shares_at_the_fermi_level_percent": {"Ga 4p": 49, "Ru 4d": 34, "Ga 4s": 6, "the rest": 10}, "states_at_the_fermi_level_per_eV_per_atom_of_its_element": {"Ru 4d": 1.01, "Ga 4s": 0.059, "Ga 4p": 0.48}}, "structure": {"cell": {"a": 5.208, "c": 8.437}, "sites": [["Mg", "4f", "1/3", "2/3", 0.0449], ["Ru", "2a", 0, 0, 0], ["Ga", "6h", 0.8343, 0.6686, 0.25]], "relaxed_in": "r²SCAN", "starting_structure": "a calculated one from the Alexandria database"}, "ground_state": {"method": "r²SCAN", "program": "our DFT code", "energy_above_hull_meV_per_atom": 48, "magnetic_order": "ferromagnetic"}, "notes_on_the_results": {"notes": ["Within 1.5 eV of the Fermi level the density of states, per eV and atom and averaged over about 0.1 eV, is highest (0.83) at the lower end of that range. Within 1.5 eV of the Fermi level it is lowest (0.15) at −0.55 eV.", "The remaining notes are on the crystal's structure and ground state.", "The crystal lies 48 meV per atom above another structure of this formula, one built by analogy with a form of Mg₂MnGa₃, in space group Cmcm.", "DFT often gives a metal weak moments that the real one lacks, so this one's may not be real."]}, "run_times": {"this_property": ["Our DFT code, r²SCAN single point with density of states, 2 runs (12 atoms, 1,800-point k-mesh for the density of states, spin-polarised): 36 s (1,008 k-points) and 63 s (320 k-points) on 16 vCPUs."]}}